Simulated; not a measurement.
{"formula": "CrPdPt2", "space_group": "P4/mmm", "property": "magnetic ground state among collinear orders", "method": {"name": "r²SCAN", "program": "dft", "known_error": "On metals of V to Ni other than oxides and halides in our tests, it told rightly whether a magnet has a net moment or is an antiferromagnet in 82 of 96, made strong magnets' net moments 14% too large on average, and gave moments to 13 of 22 that have no magnetic order. Its competing phases and elements may have used any of our builds. Put on one zero, their energies agreed within 0.13 meV per atom in nine of ten, but about one magnetic run in fifty ended in another state."}, "notes": ["The moments are spins alone, and a site's is that within a sphere whose radius is about 0.4 of its atom's shortest bond.", "The values with spin–orbit coupling rest on a further run, with no atom moved and the spins started along c. All the others leave it out.", "r²SCAN puts the magnetic metals Cr, Fe and Co too low in energy beside many of their compounds, so one that has been made can seem unstable, most of all where that element is among its competing phases.", "Plain r²SCAN's moments in the antiferromagnetic metals that we tested were about right where the measured ones are large, but 1 to 2 μB too high where those are about 2 μB or less. Plain r²SCAN also gives moments, small or large, to many metals that have no magnetic order."], "caution": "Some of these results are doubtful; see the notes after them.", "structure": {"cell": {"a": 3.898, "c": 3.904}, "sites": [["Cr", "1a", 0, 0, 0], ["Pd", "1c", 0.5, 0.5, 0], ["Pt", "2e", 0, 0.5, 0.5]], "relaxed_in": "r²SCAN", "starting_structure": "a calculated one from the Alexandria database"}, "values": {"magnetic_order": "antiferromagnetic", "kind_of_order_is_decided_in_this_method": true, "net_moment_μB_per_formula_unit": 0.0, "site_moments_μB": {"Cr": [3.31, -3.31]}, "with_spin_orbit": {"sizes_of_spin_moments_μB": {"Cr": 3.3}}, "without_it_on_the_same_k_points": {"sizes_of_spin_moments_μB": {"Cr": 3.31}}, "list_of_orders": [{"order": "the ground state's order (spins opposed in all of the Cr–Cr pairs at 3.89 Å)", "energy_meV_per_magnetic_atom": -68}, {"order": "parallel spins", "energy_meV_per_magnetic_atom": 0}, {"order": "spins opposed in 1/3 of the Cr–Cr pairs at 3.89 Å", "energy_meV_per_magnetic_atom": 79}, {"order": "spins opposed in 2/3 of the Cr–Cr pairs at 3.89 Å", "energy_meV_per_magnetic_atom": 79}]}, "ground_state": {"method": "r²SCAN", "program": "dft", "energy_above_hull_meV_per_atom": 24}, "notes_on_the_results": {"notes": ["By their coarse meshes of k-points, the list's energies can be several meV off.", "Spins are opposed in all of the Cr–Cr pairs at 3.90 Å and in none at 5.52 Å. The spins form alternating (111) layers, 2.3 Å apart.", "This is the lowest state found from six collinear starts. The list's distances and energies, per Cr, are from rougher runs with fewer k-points, on the structure relaxed from parallel spins. With the two compared states relaxed and with the full k-points, this state lies 40 meV per Cr below parallel spins. The list leaves out further states, from +104 up."]}}